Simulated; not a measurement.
{"formula": "MnPO3F·2H2O", "space_group": "P-1", "property": "one free layer's structure and bands, and the energy to peel it off the crystal", "method": {"name": "r²SCAN+U+rVV10 (U = 1.7 eV on Mn), with HSE06 for the gap that is marked so", "program": "dft", "known_error": "Layers with moments or a Hubbard U are all but untested against measurement, and in our tests of r²SCAN+rVV10 on others its exfoliation energies lay within the wide scatter of measurements for three crystals and 35% under the one measurement for a fourth, the gaps of 11 monolayers were on average a fifth narrower than tunnelling spectra give on a substrate (which itself narrows them), and the ionisation energies of three dichalcogenides were within 0.15 eV of the usual values on a substrate, so that with the narrow gaps their affinities came out 0.4 to 0.6 eV too large, while wide-gap BN's ionisation energy was 1.5 eV too small. Those tests were all without HSE06."}, "notes": ["The layers touch through hydrogen atoms and may be held by hydrogen bonds, which hold none of the crystals in our tests.", "The gap is called direct or indirect in the zone of the layer's magnetic cell.", "Here k is in the reciprocal vectors of the layer's cell.", "The layer's gap and levels depend on the Hubbard U, and on the program: in our tests on three such layers, two programs' gaps differed by 0.03 to 0.5 eV.", "The layer's values leave out spin–orbit coupling.", "The free layer keeps the order of spins that it has within the crystal, and no other was tried.", "The shortest contact between the crystal's layers is H–O.", "The layer was relaxed with about 14 Å of vacuum between its images, keeping its symmetry, and wasn't tested for distortions or unstable vibrations. Its cell is converged to about 0.3% by its stress, with any steps made between relaxations in fixed cells.", "The space group and the ground state are the bulk crystal's, as are the sizes of the errors in the later notes, though their warnings about the method hold for the layer too.", "The remaining notes are on the crystal's structure and ground state.", "In our tests on oxides of divalent Mn or Ni, the gap in r²SCAN with a U was mostly too narrow, by up to 1.8 eV.", "r²SCAN+U+rVV10 can choose the wrong magnetic order, or give one to a crystal that really has none."], "caution": "Some of these results are doubtful; see the notes after them.", "values": {"exfoliation_energy_meV_per_Å2": 34.7, "exfoliation_energy_meV_per_atom": 42, "exfoliation_energy_without_relaxing_the_layer_meV_per_Å2": 53.0, "layer_band_gap_eV": 4.13, "layer_gap_is_direct": null, "layer_least_direct_gap_eV": 4.21, "layer_least_direct_gap_at": "Γ", "layer_band_gap_hse06_eV": 5.0, "layer_ionisation_energy_eV": 5.42, "layer_electron_affinity_eV": 1.3, "layer_magnetic_order": "antiferromagnetic", "layer_thickness_between_outermost_nuclei_Å": 7.42, "layer_strain_when_freed_percent": {"least": -1.9, "greatest": 2.2}, "layer_spacing_in_the_crystal_Å": 7.62, "shortest_contact_between_layers_Å": 1.9}, "structure": {"free_layer": {"layer_group_in_its_standard_setting": "p-1", "cell": {"a": 5.46, "b": 10.926, "gamma": 101.69}, "columns": ["element", "x", "y", "height_Å", "moment_within_its_sphere_μB"], "atoms": [["Mn", 0.2344, 0.3409, -1.342, 4.25], ["Mn", 0.7344, 0.8409, -1.342, -4.25], ["Mn", 0.2656, 0.1591, 1.342, 4.25], ["Mn", 0.7656, 0.6591, 1.342, -4.25], ["H", 0.3222, 0.2333, -3.712, 0.0], ["H", 0.8222, 0.7333, -3.712, 0.0], ["H", 0.0103, 0.8591, -3.656, 0.0], ["H", 0.5103, 0.3591, -3.656, 0.0], ["H", 0.2931, 0.6511, -1.645, 0.0], ["H", 0.7931, 0.1511, -1.645, 0.0], ["H", 0.2449, 0.7873, -1.502, 0.0], ["H", 0.7449, 0.2873, -1.502, 0.0], ["H", 0.2551, 0.7127, 1.502, 0.0], ["H", 0.7551, 0.2127, 1.502, 0.0], ["H", 0.2069, 0.8489, 1.645, 0.0], ["H", 0.7069, 0.3489, 1.645, 0.0], ["H", 0.4897, 0.6409, 3.656, 0.0], ["H", 0.9897, 0.1409, 3.656, 0.0], ["H", 0.1778, 0.2667, 3.712, 0.0], ["H", 0.6778, 0.7667, 3.712, 0.0], ["P", 0.3241, 0.0328, -1.545, 0.0], ["P", 0.8241, 0.5328, -1.545, 0.0], ["P", 0.1759, 0.4672, 1.545, 0.0], ["P", 0.6759, 0.9672, 1.545, 0.0], ["O", 0.337, 0.321, -3.514, 0.01], ["O", 0.837, 0.821, -3.514, -0.01], ["O", 0.3645, 0.739, -1.84, -0.01], ["O", 0.8645, 0.239, -1.84, 0.01], ["O", 0.0834, 0.5043, -1.569, 0.02], ["O", 0.5834, 0.0044, -1.569, -0.02], ["O", 0.1201, 0.9234, -1.178, -0.02], ["O", 0.6201, 0.4234, -1.178, 0.02], ["O", 0.3135, 0.155, -0.846, 0.03], ["O", 0.8135, 0.6551, -0.846, -0.03], ["O", 0.1865, 0.3449, 0.846, 0.03], ["O", 0.6865, 0.8449, 0.846, -0.03], ["O", 0.3799, 0.5766, 1.178, -0.02], ["O", 0.8799, 0.0766, 1.178, 0.02], ["O", 0.4167, 0.9957, 1.569, 0.02], ["O", 0.9166, 0.4956, 1.569, -0.02], ["O", 0.1355, 0.761, 1.84, -0.01], ["O", 0.6355, 0.261, 1.84, 0.01], ["O", 0.163, 0.179, 3.514, 0.01], ["O", 0.663, 0.679, 3.514, -0.01], ["F", 0.2663, 0.0602, -3.079, 0.0], ["F", 0.7663, 0.5602, -3.079, 0.0], ["F", 0.2337, 0.4398, 3.079, 0.0], ["F", 0.7337, 0.9398, 3.079, 0.0]], "relaxed_in": "r²SCAN+U+rVV10 (U = 1.7 eV on Mn)"}, "bulk_crystal": {"cell": {"a": 5.436, "b": 5.663, "c": 7.891, "alpha": 80.63, "beta": 75.77, "gamma": 71.15}, "sites": [["Mn", "2i", 0.0288, 0.2987, 0.1799], ["H", "2i", 0.2223, 0.5768, 0.4689], ["H", "2i", 0.2334, 0.8397, 0.4803], ["H", "2i", 0.2843, 0.6687, 0.185], ["H", "2i", 0.4691, 0.3926, 0.1965], ["P", "2i", 0.3524, 0.0859, 0.7992], ["O", "2i", 0.1967, 0.6947, 0.5536], ["O", "2i", 0.2057, 0.316, 0.8995], ["O", "2i", 0.2549, 0.86, 0.8679], ["O", "2i", 0.2855, 0.499, 0.2343], ["O", "2i", 0.3482, 0.9725, 0.2346], ["F", "2i", 0.2793, 0.1687, 0.6117]], "relaxed_in": "r²SCAN+U+rVV10 (U = 1.7 eV on Mn)", "starting_structure": "a calculated one from the Materials Project"}}, "ground_state": {"method": "r²SCAN+U+rVV10", "program": "dft", "energy_above_hull_meV_per_atom": 10, "magnetic_order": "antiferromagnetic"}, "notes_on_the_results": {"notes": ["The layer changes its shape when it's freed, with atoms moving by up to 0.5 Å.", "The layer's gap comes out indirect, with its valence top at k = (0.5, −0.5) and its conduction bottom at Γ, but by under 0.1 eV, too little for the method to settle.", "In HSE06, by the DFT code, at the same positions and without spin–orbit coupling, the layer's gap is 5.00 eV. The crystal's gap in HSE06 is 5.38 eV.", "The lowest empty level lies so near the vacuum's that it may be a diffuse state, which spreads out from the layer's faces. Its depth, and so the gap and the affinity, can depend much on the functional.", "The cell given is the layer's magnetic one, with 2 times the area of its chemical cell."]}, "run_times": {"this_property": ["r²SCAN+U+rVV10 single point, 9 runs (48 atoms, spin-polarised): from 19 s (60 k-points) to 37 s (15 k-points, cell with vacuum) on 16 vCPUs (AMD EPYC), summing to 3.6 min.", "r²SCAN+U+rVV10 relaxation in a fixed cell, 8 runs (48 atoms, spin-polarised): from 46 s (15 k-points, cell with vacuum, 6 steps) to 73 s (15 k-points, cell with vacuum, 11 steps) on 16 vCPUs (AMD EPYC), summing to 7.7 min.", "r²SCAN+U+rVV10 single point with band energies, 2 runs (48 atoms, 15 k-points, spin-polarised, cell with vacuum): 83 s (bands at 43 k-points) and 1.7 min (bands at 59 k-points) on 16 vCPUs (AMD EPYC).", "HSE06 single point with band energies (48 atoms, 6 k-points, bands at 2 k-points, spin-polarised, cell with vacuum): 78 s on 32 vCPUs (AMD EPYC).", "HSE06 single point with band energies (48 atoms, 18 k-points, bands at 1 k-point, spin-polarised): 63 s on 16 vCPUs (AMD EPYC).", "Together these used 4.8 vCPU-hours."]}}